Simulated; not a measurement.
{"material": "amorphous SiO₂/largely crystalline HfO₂ with an oxide layer of 75% Te and 25% Ga", "family": "dipole layers between amorphous silica and largely crystalline hafnia", "design": {"dopant": "Ga", "codopant": "Te", "share": 75}, "added_cations_1e14_per_cm2": {"Ga": 1.81, "Te": 5.44}, "method": "Learned potentials made this structure. NEP89 quenched the two films, and PET-MAD relaxed them, and then, with every mass set to 25 u, melted the middle of the stack at 5000 K, held it at 3200 K for 4.5 ps, cooled it to 1400 K in 9 ps and then to 100 K, and relaxed it. r²SCAN at 500 eV (PAW, Γ point, dipole correction) then relaxed it for up to 12 steps, towards 0.12 eV/Å. Atoms tagged 0 stayed where the potentials put them, and those tagged 2 moved as one body. The undoped stacks' and crystalline oxides' values were calculated beforehand in the DFT code, with the same PAW files. A threshold shift is the vacuum step of a blank, which is the same stack with a layer of HfO₂, less this stack's.", "check_against_measurements": "This method missed its check: for six elements, differences between mean shifts were 0.32 V off, where 0.25 was allowed and predicting no change gives 0.44. That supports a large change's direction, and not its size. The other quantities are unchecked. No measured shift was compared for Ga. No measured shift was compared for Te.", "limits": "There is no silicon channel, gate metal or fixed charge, and the layer was put at the interface by hand. The potentials have no explicit long-range electrostatics. PET-MAD's energies favour large dipoles more than r²SCAN's do, so it probably exaggerates differences between layers. The slab's free faces can set its gap. The melt's height is fixed by an assumed volume for each oxide, which the added thickness mostly repeats.", "note": "This is one small glass. Its step scatters from glass to glass by 0.6 to 1.2 V, depending on the layer, so only the mean of many is a prediction. A state's shares are as the DFT code divides it among the atoms, and another division would give other shares.", "zero_of_the_shifts": "The blank only adds HfO₂ to HfO₂, which should shift nothing, yet its vacuum step lies 0.26 ± 0.05 V from that of the stack with no layer, for an unknown cause. So the zero of these shifts is unsure by about that much, and those from the blank were mostly more negative than the measured ones.", "threshold_shift_of_all_cells_V": {"mean": -0.64, "standard_error": 0.068, "cells": 127, "mean_from_the_stack_with_no_layer": -0.374}, "r2SCAN": {"vacuum_step_hafnia_less_silica_eV": -1.223, "slab_gap_eV": 3.586, "highest_filled_state_shares": {"O": 0.95, "Si": 0.0, "Hf": 0.05, "Te": 0.0, "Ga": 0.0}, "lowest_empty_state_shares": {"O": 0.44, "Si": 0.0, "Hf": 0.09, "Te": 0.46, "Ga": 0.0}, "threshold_shift_V": -0.147, "largest_force_left_eV_per_angstrom": 0.065, "dopants": {"Ga": {"effective_coordination_number": 4.85, "oxygen_bond_angstrom": 1.917, "share_of_its_oxygens_on_Si": 0.0, "share_of_its_oxygens_on_Hf": 1.0}, "Te": {"effective_coordination_number": 3.16, "oxygen_bond_angstrom": 1.905, "share_of_its_oxygens_on_Si": 0.37, "share_of_its_oxygens_on_Hf": 0.53}}, "Si_O_Si_bridges": 43, "oxygens_on_one_Si": 10, "O_O_bonds": 0}, "structure_from_the_learned_potentials": {"cell_angstrom": [10.5, 10.5, 30.0], "elements": "O O Si O O O O Si Si O O Si O O O Si O O Si Si Si O O Si O O O Si O O Si Si O O O O O Si Si O O O Si Si O O Si O O Si O O O O O O O O O Si O Si Si O O O O Si Si O O Si Hf O O O Hf Hf O O O Hf O Hf O Hf Hf O O Hf Hf O O O O Hf O O O O Hf Hf O Hf Hf O O O O O O O O O Hf Hf Hf Hf O O O O O Hf O O Hf O O O O Hf O O O Hf Hf O O O Hf O O O Te O O O O O Te Te O O O Te Ga Ga O O Te O Te O O O O", "tags": "10001011101011000110110111110011001110110101000100010101111001010000100011221212111121222222212221121212211211221112122212211111111212221122122111111111111111111111111", "positions_angstrom": [[9.931, 2.283, 11.075], [0.514, 7.755, 8.186], [7.578, 5.099, 6.225], [5.448, 2.96, 7.579], [10.466, 10.246, 11.025], [6.96, 9.418, 6.008], [8.314, 6.37, 11.916], [0.419, 3.263, 11.886], [2.558, 0.597, 9.525], [1.35, 4.02, 5.64], [4.734, 4.515, 14.629], [0.034, 3.964, 6.625], [1.243, 1.501, 9.439], [8.931, 9.0, 12.641], [3.249, 5.728, 5.871], [6.077, 6.374, 8.479], [7.47, 6.648, 5.651], [9.858, 5.992, 9.918], [10.339, 1.06, 10.122], [3.808, 7.034, 6.635], [5.113, 3.102, 11.139], [1.295, 2.498, 13.028], [5.039, 7.69, 5.806], [5.946, 4.778, 13.601], [1.494, 4.048, 10.953], [7.65, 0.069, 10.866], [6.148, 2.107, 10.386], [6.761, 6.726, 11.559], [6.71, 7.757, 7.912], [0.316, 5.029, 7.816], [6.366, 0.562, 9.973], [3.944, 10.073, 11.811], [4.504, 6.445, 8.009], [2.979, 3.756, 7.712], [5.975, 3.794, 12.31], [2.653, 0.173, 11.063], [7.394, 4.559, 14.375], [4.164, 3.02, 8.536], [9.763, 5.838, 11.534], [1.141, 8.973, 13.001], [4.05, 3.232, 5.388], [1.991, 6.182, 9.615], [5.555, 2.891, 5.973], [10.361, 9.778, 12.56], [9.461, 0.794, 8.819], [3.743, 1.508, 8.944], [9.966, 0.881, 7.289], [5.121, 10.28, 10.694], [0.534, 10.145, 6.977], [2.902, 4.169, 6.121], [2.411, 9.718, 8.716], [6.267, 6.217, 10.096], [6.595, 4.036, 5.461], [3.137, 5.875, 12.162], [0.008, 2.388, 7.013], [6.657, 8.309, 11.562], [3.89, 0.38, 13.261], [2.494, 9.268, 16.84], [3.786, 8.543, 12.197], [0.559, 6.25, 8.827], [9.084, 4.483, 6.059], [7.493, 9.551, 12.122], [1.488, 8.949, 7.63], [4.496, 3.921, 9.862], [8.576, 0.774, 6.479], [6.12, 1.372, 5.798], [6.996, 5.216, 7.76], [7.029, 0.372, 6.734], [1.991, 5.575, 11.115], [2.605, 8.134, 6.745], [6.599, 0.377, 8.358], [6.583, 7.89, 6.287], [0.764, 3.393, 16.93], [5.493, 9.069, 20.373], [6.519, 5.534, 24.604], [1.6, 0.286, 22.798], [4.312, 3.805, 20.332], [2.711, 9.033, 23.08], [2.968, 2.051, 20.745], [9.377, 3.784, 22.599], [5.195, 10.374, 15.938], [3.724, 0.626, 17.144], [5.522, 2.054, 20.8], [9.387, 7.189, 20.4], [4.077, 2.036, 24.568], [2.469, 7.503, 13.226], [0.124, 0.282, 24.185], [4.13, 0.286, 22.604], [9.325, 2.035, 24.559], [2.714, 2.035, 23.089], [7.961, 5.533, 23.076], [9.324, 5.538, 24.555], [6.52, 9.029, 24.604], [8.183, 2.079, 20.986], [1.268, 2.034, 24.612], [5.376, 0.28, 24.189], [4.127, 3.783, 22.605], [0.603, 10.237, 19.63], [3.147, 4.326, 18.694], [6.846, 3.781, 22.797], [4.434, 7.451, 20.574], [5.374, 7.281, 24.182], [2.93, 9.014, 21.031], [5.375, 3.782, 24.19], [7.963, 2.033, 23.082], [8.181, 10.345, 15.822], [3.0, 5.462, 20.994], [1.597, 3.784, 22.799], [8.245, 3.656, 18.969], [8.268, 6.931, 18.812], [9.374, 7.282, 22.593], [6.847, 0.282, 22.795], [0.23, 5.509, 20.825], [5.482, 5.752, 20.223], [9.634, 3.796, 20.46], [0.122, 3.784, 24.188], [6.876, 2.039, 19.273], [2.711, 5.535, 23.082], [1.267, 5.536, 24.606], [9.379, 0.287, 22.597], [3.033, 10.435, 18.999], [4.125, 7.281, 22.598], [6.52, 2.03, 24.608], [4.459, 0.277, 20.448], [8.173, 5.461, 20.915], [8.607, 8.996, 20.928], [9.321, 0.342, 20.403], [8.153, 0.586, 18.876], [5.686, 3.699, 18.781], [2.315, 4.298, 16.028], [5.22, 0.906, 18.549], [0.122, 7.283, 24.18], [1.197, 7.291, 15.016], [1.594, 7.284, 22.788], [4.077, 9.031, 24.554], [7.961, 9.032, 23.074], [7.111, 5.337, 19.045], [5.945, 6.236, 12.881], [6.845, 7.283, 22.787], [1.269, 9.03, 24.604], [1.72, 5.718, 19.468], [9.326, 9.034, 24.55], [4.075, 5.536, 24.56], [3.764, 7.59, 14.851], [6.697, 9.476, 15.224], [9.709, 4.582, 16.122], [0.614, 7.514, 19.299], [3.779, 2.519, 11.837], [10.125, 1.98, 16.026], [4.308, 2.461, 16.429], [3.109, 2.096, 13.655], [8.304, 5.676, 15.645], [2.078, 0.974, 15.173], [10.163, 0.52, 13.639], [0.151, 2.09, 20.358], [2.55, 7.46, 16.297], [1.649, 1.371, 19.542], [1.907, 8.904, 19.412], [3.117, 7.347, 19.051], [0.758, 6.469, 11.948], [4.152, 4.291, 16.633], [0.423, 4.286, 18.661], [0.222, 0.319, 15.455], [6.69, 10.212, 13.393], [9.862, 4.415, 12.336], [1.89, 1.872, 17.761], [6.989, 5.366, 16.947]]}, "structure_after_r2SCAN": {"cell_angstrom": [10.5, 10.5, 30.0], "elements": "O O Si O O O O Si Si O O Si O O O Si O O Si Si Si O O Si O O O Si O O Si Si O O O O O Si Si O O O Si Si O O Si O O Si O O O O O O O O O Si O Si Si O O O O Si Si O O Si Hf O O O Hf Hf O O O Hf O Hf O Hf Hf O O Hf Hf O O O O Hf O O O O Hf Hf O Hf Hf O O O O O O O O O Hf Hf Hf Hf O O O O O Hf O O Hf O O O O Hf O O O Hf Hf O O O Hf O O O Te O O O O O Te Te O O O Te Ga Ga O O Te O Te O O O O", "tags": "10001011101011000110110111110011001110110101000100010101111001010000100011221212111121222222212221121212211211221112122212211111111212221122122111111111111111111111111", "positions_angstrom": [[10.003, 2.227, 11.132], [0.514, 7.755, 8.186], [7.578, 5.099, 6.225], [5.448, 2.96, 7.579], [10.556, 10.194, 10.963], [6.96, 9.418, 6.008], [8.378, 6.341, 11.919], [0.504, 3.236, 11.896], [2.566, 0.596, 9.521], [1.35, 4.02, 5.64], [4.922, 4.498, 14.601], [0.034, 3.964, 6.625], [1.253, 1.499, 9.426], [9.04, 8.991, 12.605], [3.249, 5.728, 5.871], [6.077, 6.374, 8.479], [7.47, 6.648, 5.651], [9.879, 5.974, 9.922], [10.362, 1.04, 10.117], [3.808, 7.034, 6.635], [5.206, 3.14, 11.108], [1.436, 2.534, 13.033], [5.039, 7.69, 5.806], [6.106, 4.804, 13.559], [1.534, 4.015, 10.905], [7.744, 0.111, 10.85], [6.235, 2.144, 10.35], [6.839, 6.73, 11.527], [6.71, 7.757, 7.912], [0.316, 5.029, 7.816], [6.447, 0.596, 9.966], [4.036, 10.081, 11.764], [4.504, 6.445, 8.009], [2.979, 3.756, 7.712], [6.092, 3.848, 12.247], [2.722, 0.192, 11.058], [7.576, 4.587, 14.288], [4.164, 3.02, 8.536], [9.826, 5.803, 11.537], [1.253, 8.896, 12.928], [4.05, 3.232, 5.388], [2.008, 6.172, 9.579], [5.555, 2.891, 5.973], [10.488, 9.733, 12.506], [9.461, 0.794, 8.819], [3.743, 1.508, 8.944], [9.966, 0.881, 7.289], [5.21, 10.306, 10.664], [0.534, 10.145, 6.977], [2.902, 4.169, 6.121], [2.411, 9.718, 8.716], [6.295, 6.202, 10.09], [6.595, 4.036, 5.461], [3.223, 5.833, 12.079], [0.008, 2.388, 7.013], [6.797, 8.316, 11.455], [4.024, 0.384, 13.208], [2.751, 9.222, 16.76], [3.892, 8.535, 12.085], [0.559, 6.25, 8.827], [9.084, 4.483, 6.059], [7.61, 9.546, 12.066], [1.488, 8.949, 7.63], [4.532, 3.931, 9.842], [8.576, 0.774, 6.479], [6.12, 1.372, 5.798], [6.996, 5.216, 7.76], [7.029, 0.372, 6.734], [2.043, 5.539, 11.066], [2.605, 8.134, 6.745], [6.599, 0.377, 8.358], [6.583, 7.89, 6.287], [0.994, 3.331, 16.845], [5.815, 8.974, 20.272], [6.872, 5.443, 24.503], [1.953, 0.195, 22.697], [4.651, 3.714, 20.242], [3.064, 8.942, 22.979], [3.298, 1.968, 20.65], [9.73, 3.693, 22.498], [5.418, 10.29, 15.835], [4.016, 0.57, 17.073], [5.861, 1.951, 20.694], [9.712, 7.103, 20.295], [4.43, 1.945, 24.467], [2.629, 7.474, 13.146], [0.477, 0.192, 24.084], [4.483, 0.196, 22.503], [9.678, 1.944, 24.458], [3.067, 1.945, 22.988], [8.314, 5.442, 22.975], [9.677, 5.448, 24.454], [6.873, 8.938, 24.503], [8.511, 1.994, 20.878], [1.621, 1.943, 24.511], [5.728, 0.189, 24.088], [4.48, 3.692, 22.504], [0.925, 10.154, 19.533], [3.459, 4.221, 18.625], [7.199, 3.69, 22.696], [4.752, 7.359, 20.467], [5.727, 7.19, 24.081], [3.253, 8.92, 20.919], [5.728, 3.691, 24.089], [8.316, 1.942, 22.98], [8.375, 10.354, 15.684], [3.342, 5.386, 20.895], [1.95, 3.693, 22.697], [8.572, 3.571, 18.853], [8.627, 6.822, 18.692], [9.727, 7.192, 22.492], [7.2, 0.191, 22.693], [0.565, 5.427, 20.746], [5.812, 5.678, 20.103], [9.955, 3.715, 20.362], [0.475, 3.693, 24.086], [7.214, 1.952, 19.159], [3.064, 5.444, 22.981], [1.619, 5.445, 24.505], [9.731, 0.196, 22.496], [3.345, 10.376, 18.918], [4.478, 7.19, 22.497], [6.872, 1.939, 24.507], [4.794, 0.185, 20.352], [8.501, 5.369, 20.807], [8.95, 8.909, 20.821], [9.649, 0.256, 20.303], [8.497, 0.506, 18.762], [6.01, 3.61, 18.682], [2.555, 4.266, 16.012], [5.532, 0.825, 18.442], [0.475, 7.192, 24.078], [1.472, 7.24, 14.988], [1.946, 7.193, 22.686], [4.43, 8.94, 24.453], [8.314, 8.941, 22.973], [7.436, 5.252, 18.935], [6.034, 6.28, 12.87], [7.198, 7.192, 22.686], [1.622, 8.939, 24.503], [2.036, 5.634, 19.394], [9.679, 8.943, 24.448], [4.428, 5.445, 24.458], [4.02, 7.631, 14.695], [6.924, 9.415, 15.144], [9.941, 4.541, 16.014], [0.943, 7.431, 19.214], [3.891, 2.532, 11.821], [10.334, 1.919, 15.963], [4.538, 2.404, 16.34], [3.253, 2.092, 13.619], [8.551, 5.649, 15.546], [2.244, 0.921, 15.079], [10.364, 0.479, 13.581], [0.477, 2.015, 20.28], [2.89, 7.438, 16.186], [1.964, 1.298, 19.453], [2.229, 8.826, 19.291], [3.437, 7.257, 18.935], [0.828, 6.423, 11.922], [4.393, 4.225, 16.605], [0.718, 4.219, 18.576], [0.42, 0.271, 15.389], [6.794, 10.159, 13.345], [9.947, 4.389, 12.35], [2.136, 1.813, 17.669], [7.254, 5.338, 16.849]]}, "run_times": ["melt and quench of 2 cells with the learned potential PET-MAD, 64 runs (167 atoms): 2,304 to 5,700 s each on 4 vCPUs (AMD EPYC, Intel Xeon).", "r²SCAN relaxation, 128 runs (167 atoms): 124 to 1,288 s each on 16 vCPUs (AMD EPYC, Intel Xeon).", "HSE06 single point, 3 runs (167 atoms): 437 to 602 s each on 16 vCPUs (AMD EPYC)."]}